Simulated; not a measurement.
{"formula": "V3CoRu2", "space_group": "P4/mmm", "property": "optical response and colour of a metal", "method": {"name": "r²SCAN", "program": "dft", "known_error": "In our tests on 21 metals, its reflectance near 633 nm missed the measured one by 4 percentage points in the median, but by 19 to 28 in copper, TiN and AuAl₂, and in an earlier test by 38 in VN."}, "notes": ["The spectrum is that of independent particles, without local fields or spin–orbit coupling. The free electrons' damping isn't calculated, but taken as 0.1 eV. The transitions between bands are smeared by 0.1 eV, and their lifetimes, which would smooth peaks and dips, are left out.", "A reflectance is a flat surface's at normal incidence, and the colour is that of its mirror reflection in daylight. They and ε are means over polarisations. The film is free-standing and has that mean ε, and the sunlight is AM1.5G. The sphere is far smaller than the wavelength, and a value for a range is a mean over photon energy.", "These are the figures of the magnetic order that is given, and can change much with that order. The plasma energy and colour can be far off if the moments are false.", "The lowest plasmon is taken as the first energy at which ε₁ rises through zero with an ε₂ under 2, or under 5 if that zero is sharp. The strongest peak of energy loss can lie far higher. Over 8 eV ε₁ often grazes zero, so the plasmon can be many eV wide, and another zero could have counted. Its energy hasn't been tested against measurement.", "The remaining notes are on the crystal's structure and ground state.", "r²SCAN puts the magnetic metals Cr, Fe and Co too low in energy beside many of their compounds, so one that has been made can seem unstable, most of all where that element is among its competing phases.", "r²SCAN can give a metal moments that are too large, or that the real one lacks, and can choose the wrong order."], "values": {"unscreened_plasma_energy_of_free_electrons_eV": 3.66, "least_unscreened_plasma_energy_over_polarisations_eV": 2.82, "polarisation_of_plasmon_and_onset": "across c", "lowest_plasmon_eV": 11.12, "interband_onset_eV": null, "reflectance_percent": {"450 nm": 63, "550 nm": 64, "633 nm": 62, "650 nm": 61}, "permittivity_at_633_nm": {"ε1": 22, "ε2": 44}, "interband_ε2": {"0.5 eV": 51, "0.75 eV": 53, "1 eV": 37, "1.25 eV": 31, "1.5 eV": 29, "2 eV": 45, "3 eV": 32, "5 eV": 12}, "colour_CIELAB": {"L*": 84, "a*": -1, "b*": 1, "C*": 1}, "sunlight_absorbed_by_an_opaque_piece_percent": 39, "daylight_through_a_10_nm_film_percent": 8, "width_of_hyperbolic_range_eV": 0.0, "absorption_of_a_small_sphere_in_water_um2_per_um3": {"400 to 700 nm": 6.5, "700 to 1350 nm": 3.1}, "mean_interband_ε2_from_800_to_2500_nm": 40}, "structure": {"cell": {"a": 2.971, "c": 8.81}, "sites": [["V", "1a", 0, 0, 0], ["V", "2g", 0, 0, 0.3449], ["Co", "1d", 0.5, 0.5, 0.5], ["Ru", "2h", 0.5, 0.5, 0.1722]], "relaxed_in": "r²SCAN", "starting_structure": "a calculated one from the Alexandria database"}, "ground_state": {"method": "r²SCAN", "program": "dft", "energy_above_hull_meV_per_atom": 30, "magnetic_order": "ferrimagnetic"}, "notes_on_the_results": {"notes": ["The free electrons' plasma energy is 3.66 eV (4.0 across c and 2.8 along c). The plasmon is given for light polarised across c, where the crystal conducts best. That polarisation's ε₁ first rises through zero at 0.67 eV, but with an ε₂ of 53 that is too damped to count as a plasmon. The lowest zero that is sharp, or has little loss, is the plasmon at 11.12 eV.", "Up to 8 eV, the mean ε₂ of the transitions between bands has a local peak of 46 at 2.1 eV. For light polarised across c, the ε₂ of the transitions between bands is already over 1 at 0.3 eV, the lowest energy that is looked at, so no onset is given. A clear window, in which it stays under 1 just above the plasmon, is looked for only where the plasmon lies under 5 eV.", "At 633 nm, depending on the polarisation, it reflects 61% across c and 64% along c, a contrast of 3 points.", "The absorption of a small sphere of it in water has no strong, clear peak between 0.5 and 5 eV, but rises to 34 μm² per μm³ by 5 eV. The sphere's plasmon needs ε₁ near −3.5 and a small ε₂.", "From 2.36 eV to 2.68 eV, ε₁ is negative for one polarisation and positive for another, and that is the widest of several such stretches. But to count as hyperbolic it has to be larger in size than ε₂ in both, and no such range is 0.05 eV wide. Within that stretch it comes nearest at 2.44 eV, where ε is 2.3 + 41i across c and −0.26 + 38i along c."]}, "run_times": {"this_property": ["r²SCAN single point with independent-particle optics (6 atoms, 1,152 k-points, 103 bands, k·p interpolation between the k-points, spin-polarised): 1.8 min on 4 vCPUs (AMD EPYC)."]}}